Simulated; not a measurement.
{"formula": "ScAg", "space_group": "Pm-3m", "property": "orbital make-up of the electronic states", "method": {"name": "r²SCAN, with Löwdin's projections of the states", "program": "our DFT code", "known_error": "In our tests on 61 crystals, our DFT code and VASP agreed within 0.05 eV on a centre and 1 point on a share nine times in ten, but another choice of orbitals often changes a share by 10 to 60% of itself, and typically moves a centre by 0.1 eV, or by 0.3 for an early metal's d and 0.7 for a metal's p."}, "notes": ["Our DFT code projects the states on free atoms' orbitals, made orthogonal by Löwdin's method, and our own script averages over energy, so counts and shares are approximate.", "A shell's centre is the mean energy of the middle 80% of its filled states, over all its element's atoms, and its marks are the means around their 10% and 90% points. Its count includes its share of the bonds, so a formally empty shell has one too.", "Energies are from the Fermi level, and states are counted down to −12 eV, or −17 for Sc 3d. A shell may have gaps between its marks, so its centre is a mean and needn't be a level. Weight in a distant band can pull a mark far out, and the centre too.", "Densities of states are of both spins, and are converged to about 5%, except beside narrow peaks and in dips. Those at the Fermi level are averaged over about 0.1 eV, so beside a steep edge they take in its tail.", "The rest of the states lies in shells that aren't named, such as most elements' outer s, or in no orbital, as between the atoms. Most metals' empty p shells aren't projected on, so their neighbours' counts and shares take in part of that weight.", "The d shell of Sc is wide enough to take in part of the neighbours' states, so its weight in the filled states and at the Fermi level can be too high."], "values": {"filled_shells": {"Sc 3d": {"electrons_per_atom": 1.8, "centre_eV": -1.76, "lower_mark_eV": -5.4, "upper_mark_eV": -0.2}, "Ag 4d": {"electrons_per_atom": 9.7, "centre_eV": -5.36, "lower_mark_eV": -5.8, "upper_mark_eV": -4.7}}, "states_at_the_fermi_level_per_eV_per_atom": 0.68, "mean_states_per_eV_per_atom_in_ranges_from_the_fermi_level": {"−1.5 to 0 eV": 0.59, "−0.3 to 0 eV": 0.65, "0 to 0.3 eV": 0.78, "0 to 1.5 eV": 1.15}, "shares_at_the_fermi_level_percent": {"Sc 3d": 65, "Ag 4d": 5, "the rest": 30}, "states_at_the_fermi_level_per_eV_per_atom_of_its_element": {"Sc 3d": 0.89, "Ag 4d": 0.063}}, "structure": {"cell": {"a": 3.415}, "sites": [["Sc", "1a", 0, 0, 0], ["Ag", "1b", 0.5, 0.5, 0.5]], "relaxed_in": "r²SCAN", "starting_structure": "a measured one from the Crystallography Open Database"}, "ground_state": {"method": "r²SCAN", "program": "our DFT code", "energy_above_hull_meV_per_atom": 0, "magnetic_order": "none"}, "notes_on_the_results": {"notes": ["Within 1.5 eV of the Fermi level the density of states, per eV and atom and averaged over about 0.1 eV, is highest (2.45) at +0.55 eV. It stays above half of that from +0.33 to +0.68 eV. Within 1.5 eV of the Fermi level it is lowest (0.16) at +0.85 eV."]}, "run_times": {"this_property": ["Our DFT code, r²SCAN single point with density of states (2 atoms, 10×10×10 k-mesh, 19×19×19 k-mesh for the density of states): 3 s on 4 vCPUs (AMD EPYC)."]}}